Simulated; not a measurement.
{"formula": "GaP", "space_group": "F-43m", "property": "the electronic and static permittivities, Born charges and optical vibrations at Γ", "method": {"name": "the dielectric response, starting from the crystal as relaxed in HSEsol", "program": "our DFT code", "run_in": "HSEsol", "as_run": ["Our DFT code calculated the response to a field and the vibrations at Γ by perturbation theory in HSEsol, for the relaxed crystal."], "by_quantity": ["birefringence: HSEsol, of the electrons alone, at long wavelengths; in size", "refractive index: HSEsol, of the electrons alone, at long wavelengths"], "in_general": "Perturbation theory gives the electronic permittivity and, except in most magnets, the Born charges. Where it can't take the ground state's functional, another stands in. Harmonic vibrations give the ions' part. Against measurements, r²SCAN's electronic permittivity was typically 5% off (HSE06's 2%), at worst 31% high or 66% low, and the top frequency 3%. Across 120 crystals, r²SCAN's static permittivity was typically 4% off below 20, and 21% above. Our DFT code gives the electrons' response and force constants. A repeat uses VASP. Our own scripts take slopes where runs give only forces or Berry phases, impose symmetry and sum rules, find the modes, and apply Gonze and Lee's formulas."}, "notes": ["Our DFT code calculated the response to a field and the vibrations at Γ by perturbation theory in HSEsol, for the relaxed crystal."], "structure": {"cell": {"a": 5.424}, "sites": [["Ga", "4a", 0, 0, 0], ["P", "4c", 0.25, 0.25, 0.25]], "relaxed_in": "HSEsol", "starting_structure": "a measured one from the Crystallography Open Database"}, "values": {"electronic_permittivity": 8.99, "static_permittivity": 10.9, "refractive_index": 2.998, "birefringence": 0, "lowest_optical_vibration_at_Γ_in_cm⁻¹": 371, "highest_vibration_at_Γ_without_the_longitudinal_shift_in_cm⁻¹": 371, "highest_vibration_at_Γ_with_the_longitudinal_shift_in_cm⁻¹": 408}, "notes_on_the_results": {"notes": ["Electronic permittivity ε∞, with the ions held: 8.99. Well below the gap and above the vibrations, the mean gives a refractive index of 2.998.", "Born charges in e, as means over directions: Ga +2.14, P −2.14.", "Static permittivity, with the ions free and the cell held: 10.9. The ions' part comes from the vibration at 371 cm⁻¹, whose kinetic energy is 69% P and 31% Ga.", "Optical vibrations at Γ, without the longitudinal shift, in cm⁻¹: 371* (×3). Those marked * are infrared-active. With the field that a long polar wave brings, the highest frequency in any direction is 408 cm⁻¹."]}, "run_times": {"this_calculation": ["Our DFT code, HSEsol DFPT Γ-point phonons with their ground state (2 atoms, 7×7×7 k-mesh): 27 s on 16 vCPUs (Intel Xeon).", "Our DFT code, HSEsol single point (2 atoms, 5×5×5 k-mesh): 8 s on 16 vCPUs (Intel Xeon).", "Our DFT code, HSEsol DFPT permittivity and Born charges with their ground state (2 atoms, 5×5×5 k-mesh, 6×6×6 k-mesh for the field's response in a reduced basis, 3×3×3 k-mesh for the exact exchange in that response): 20 s on 16 vCPUs (Intel Xeon).", "Together these used 15 vCPU-minutes."]}}